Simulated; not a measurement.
{"formula": "La3AgIn", "space_group": "Cmcm", "property": "electric field gradients and quadrupole couplings", "method": {"name": "r²SCAN", "program": "dft", "known_error": "These runs use the DFT code's usual PAW data, as the ground state did."}, "notes": ["The gradients are for atoms at rest. Vzz is the tensor's principal value of largest size. A coupling is the size of eQVzz/h, for the isotope's tabulated quadrupole moment Q (Stone, IAEA, INDC(NDS)-0833, 2021). A site's number counts its element's sites in the structure's order.", "Spin–orbit coupling is left out, which can move the gradients at and beside In. In our tests it moved some heavy elements' by next to nothing, and Bi's in Bi₂Se₃ by over half.", "At La1, La2, La3 and Ag, a coarser mesh of k-points may change the gradient by up to a quarter, or by 0.04 × 10²¹ V/m² where it is small.", "The remaining notes are on the crystal's structure and ground state.", "r²SCAN can give a metal moments that are too large, or that the real one lacks, and can choose the wrong order."], "caution": "Some of these results are doubtful; see the notes after them.", "structure": {"cell": {"a": 5.629, "b": 20.113, "c": 5.579}, "sites": [["La", "4c", 0, 0.0616, 0.25], ["La", "4c", 0, 0.2494, 0.25], ["La", "4c", 0, 0.4345, 0.25], ["Ag", "4c", 0, 0.6488, 0.25], ["In", "4c", 0, 0.8466, 0.25]], "relaxed_in": "r²SCAN", "starting_structure": "a calculated one from the Alexandria database"}, "values": {"sites": {"La1": {"Vzz_1e21_V_per_m2": 5.63, "asymmetry": 0.09, "isotope": "139La", "quadrupole_coupling_size_MHz": 28.0, "highest_NQR_line_MHz": 6.0}, "La2": {"Vzz_1e21_V_per_m2": 4.79, "asymmetry": 0.04, "isotope": "139La", "quadrupole_coupling_size_MHz": 23.9, "highest_NQR_line_MHz": 5.11}, "La3": {"Vzz_1e21_V_per_m2": 6.68, "asymmetry": 0.59, "isotope": "139La", "quadrupole_coupling_size_MHz": 33.3, "highest_NQR_line_MHz": 6.87}, "Ag": {"Vzz_1e21_V_per_m2": -2.96, "asymmetry": 0.46}, "In": {"Vzz_1e21_V_per_m2": -0.67, "asymmetry": 0.92, "isotope": "115In", "quadrupole_coupling_size_MHz": 12.6, "highest_NQR_line_MHz": 1.94}}}, "ground_state": {"method": "r²SCAN", "program": "dft", "energy_above_hull_meV_per_atom": 44, "magnetic_order": "ferrimagnetic", "kind_of_order_is_decided_in_this_method": false}, "notes_on_the_results": {"notes": ["At In, a coarser mesh of k-points changes the gradient by 5%.", "The gradients are those of the magnetic state, whose order, uneven filling of the orbitals or slight distortion can give a site a gradient or an asymmetry that the structure's symmetry forbids. Where it makes a site's atoms differ, the largest is given. Vzz runs from −0.67 to +0.46 at In, from +4.20 to +5.63 at La1, from +4.34 to +4.79 at La2, from +3.99 to +6.68 at La3 and from −2.96 to −2.42 at Ag. An NQR line leaves out the hyperfine field of that order, which would split it.", "Where the asymmetry is near 1, Vzz's sign and axis say little.", "The remaining notes are on the crystal's structure and ground state.", "The magnetic order is undecided, since the lowest states are too close to rank with confidence.", "In its magnetic order, a distortion shifts atoms by up to 0.03 Å, which is averaged out in the structure that is given."]}, "run_times": {"this_property": ["r²SCAN single point with electric field gradients (20 atoms, 288 k-points, spin-polarised): 17 min on 16 vCPUs (Intel Xeon).", "r²SCAN single point with electric field gradients on a coarser k-mesh as a check (20 atoms, 135 k-points, spin-polarised): 4.0 min on 16 vCPUs (Intel Xeon).", "Together these used 5.5 vCPU-hours."]}}